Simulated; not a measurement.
{"formula": "Bi4Sb2S9", "space_group": "C2/c", "property": "relaxed structure and formation energy", "method": {"name": "r²SCAN+rVV10", "program": "dft", "known_error": "On compounds with a large volume per atom in our tests, it missed measured formation enthalpies by 0.06 eV per atom and volumes by 1.7% on average. Its competing phases and elements may have used any of our builds. Put on one zero, their energies agreed within 0.13 meV per atom in nine of ten, but about one magnetic run in fifty ended in another state."}, "notes": ["The values with spin–orbit coupling rest on a further run, with no atom moved. All the others leave it out. In our tests on four compounds of Pb, formation energies lay 0.12 eV per atom below measured enthalpies on average without the coupling, and 0.03 below with it.", "The hull is built from a list of measured and predicted phases of these elements, in the same method. Most of those were relaxed by a learned potential and then loosely by DFT, which in a few left the potential's cell as it was.", "Without spin–orbit coupling, which lowers free atoms of Tl, Pb, Bi and Po, the cohesive energy is too high.", "A label such as Bi1 counts that element's sites, in the structure's order.", "Our list of phases has no other structure of this formula, so none was compared.", "Without spin–orbit coupling, the gap in r²SCAN+rVV10 of a compound of Pb, Bi or Po can be far wider than the real one, as it is in PbTe and Bi₂Te₃.", "With spin–orbit coupling a gap in r²SCAN+rVV10 is usually too narrow, so it needn't be nearer the real one than the gap without."], "caution": "Some of these results are doubtful; see the notes after them.", "values": {"formation_energy_eV_per_atom": -0.334, "energy_above_hull_meV_per_atom": 75, "cohesive_energy_eV_per_atom": 3.23, "band_gap_eV": 1.49, "gap_is_direct": false, "least_direct_gap_eV": 1.82, "density_g_per_cm3": 5.46, "volume_Å3_per_atom": 27.72, "magnetic_order": "none", "formation_energy_with_spin_orbit_eV_per_atom": -0.25, "band_gap_with_spin_orbit_eV": 1.21, "least_direct_gap_with_spin_orbit_eV": 1.45, "dimensions_of_bonding": 3, "is_polar": false, "nearest_neighbours_Å": {"Sb–S": 2.51, "Bi–S": 2.62}, "neighbours": {"Bi1 and Bi2": "6 S at 2.62 to 3.14 Å", "Sb": "6 S (3 at 2.51 to 2.58 and 3 at 3.02 to 3.12 Å)", "S1": "2 Sb at 2.58 Å (90° apart) and 2 Bi at 2.97 Å", "S2": "3 Bi (1 at 2.62, 1 at 2.73 and 1 at 2.97 Å) and 1 Sb at 3.05 Å", "S3": "2 Sb at 2.52 and 3.12 Å and 2 Bi at 2.68 and 3.13 Å", "S4": "3 Bi (2 at 2.65 and 1 at 2.91 Å) and 1 Sb at 3.02 Å", "S5": "1 Sb at 2.51 Å and 3 Bi (1 at 2.68, 1 at 3.13 and 1 at 3.14 Å)"}, "shortest_distances_of_other_pairs_Å": {"Sb–Sb": 3.64, "Bi–Sb": 3.75, "Bi–Bi": 3.77}, "lowest_mixture_of_other_formulas": [{"formula": "Bi2S3", "space_group": "Pnma", "share_of_atoms": 0.667, "formation_energy_eV_per_atom": -0.454, "structure_is_from": "the Materials Project"}, {"formula": "Sb2S3", "space_group": "Pnma", "share_of_atoms": 0.333, "formation_energy_eV_per_atom": -0.319, "structure_is_from": "the Materials Project"}], "energy_above_that_mixture_meV_per_atom": 75}, "structure": {"cell": {"a": 11.401, "b": 7.698, "c": 18.958, "beta": 88.01}, "sites": [["Bi", "8f", 0.166, 0.0097, 0.4803], ["Bi", "8f", 0.163, 0.0125, 0.6793], ["Sb", "8f", 0.0095, 0.5002, 0.8457], ["S", "4e", 0, 0.7368, 0.25], ["S", "8f", 0.0174, 0.1599, 0.0731], ["S", "8f", 0.1506, 0.3332, 0.2657], ["S", "8f", 0.1582, 0.2522, 0.5791], ["S", "8f", 0.1767, 0.3496, 0.9035]], "relaxed_in": "r²SCAN+rVV10", "before_relaxation": {"source": "a calculated one from the Alexandria database", "space_group": "C2/c", "cell": {"a": 11.93, "b": 7.585, "c": 19.079, "beta": 90.4}, "sites": [["Bi", "8f", 0.1615, 0.0113, 0.4832], ["Bi", "8f", 0.1675, 0.0126, 0.6785], ["Sb", "8f", 0.0138, 0.4963, 0.8442], ["S", "4e", 0, 0.7533, 0.25], ["S", "8f", 0.0215, 0.1594, 0.0748], ["S", "8f", 0.145, 0.3402, 0.2615], ["S", "8f", 0.1611, 0.267, 0.5805], ["S", "8f", 0.1833, 0.3464, 0.9048]]}}, "notes_on_the_results": {"notes": ["DFT reaches this structure both by itself and after a learned potential has taken the relaxation's first steps. No distortion of lower symmetry was looked for, except any that an order of spins or orbitals brings, so the crystal may be unstable against one.", "Through its 6 S, Bi1 shares a face with 1 Bi, edges with 3 Bi, and corners with 3 Bi (Bi–S–Bi 122 to 135°) and 6 Sb. Through its 6 S, Bi2 shares a face with 1 Bi, edges with 3 Sb, and corners with 6 Bi (Bi–S–Bi 99 to 135°) and 3 Sb. Through its 6 S, Sb shares a face with 1 Sb, edges with 3 Bi, and corners with 9 Bi.", "The formation energy is relative to rhombohedral Bi, rhombohedral Sb and orthorhombic S₈.", "No moments survive from a start with parallel spins.", "The band gap is indirect, from a point near k = (0, 0.1, 0) to a point near k = (0.94, 0, −0.21). The least direct gap lies at a point near k = (0.56, 0, 0.52). Here k is in the reciprocal axes of the conventional cell.", "Its band edges weren't searched for again with spin–orbit coupling, so its gap with that may be too wide."]}, "run_times": {"relaxation_and_ground_state": ["The learned potential PET-MAD, first guess at the structure, which DFT may not use (30 atoms): 13 s on 4 vCPUs (Intel Xeon).", "r²SCAN+rVV10 single point, 3 runs (30 atoms): from 17 s (9 k-points) to 39 s (15 k-points, spin-polarised) on 4 vCPUs, summing to 90 s.", "r²SCAN+rVV10 single point (30 atoms, 48 k-points): 10 s on 16 vCPUs (AMD EPYC).", "r²SCAN+rVV10 relaxation (30 atoms, 15 k-points, 9 steps): 19 s on 16 vCPUs (AMD EPYC).", "r²SCAN+rVV10 relaxation (30 atoms, 9 k-points, 9 steps): 42 s on 4 vCPUs (Intel Xeon 6975P-C).", "r²SCAN+rVV10 single point with band energies, 3 runs (30 atoms, 15 k-points): from 13 s (bands at 34 k-points) to 62 s (bands at 67 k-points) on 16 vCPUs, summing to 94 s.", "r²SCAN+rVV10 single point with band energies (30 atoms, 15 k-points, bands at 26 k-points): 3 s on one H100 GPU.", "r²SCAN+rVV10+SOC single point with band energies (30 atoms, 9 k-points, bands at 15 k-points): 22 s on 16 vCPUs (AMD EPYC).", "Together these used 48 vCPU-minutes and 3 s of an H100."]}}